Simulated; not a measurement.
{"series": "Capture at the (+1/0) level of v_C in diamond, alone and with a neighbouring defect", "what_changes": "the neighbour", "about": "These values are gathered from the members' own records, and the series may have further members that aren't given here. A pair of members is compared in the methods that have both. The methods disagree on it if two put it in opposite orders, each by more than any stated margin, and it's otherwise too close to tell if one is within that margin. Signs are counted likewise. A percentage is null where the mean size is within the margin. Agreement between methods doesn't show that they're right.", "quantities": [{"quantity": "the level above the valence band, in eV", "methods_and_checks": ["DFT, in supercells of 120 to 224 sites, with the screened hybrid HSE06, r²SCAN with 1/ε∞ of exact exchange (DD-r²SCAN), the middle-range hybrid HISS and plain r²SCAN. Each has its own band edges and its own curves, along the line between the two charges' minima. A small v is a vacancy. HSE06's levels passed their lab check, missing 55 measured ones, mostly in Si, Ge and GaN, by 0.13 eV on average (10% of the gap), while HISS's and r²SCAN's failed it. HSE06's differences within a host missed by 0.14 eV, nearly their own mean size, its only three in oxides were about 0.4 eV too shallow, and no gate oxide or silicon nitride was checked."], "members": [{"member": "v_C", "note": "Its own record has further notes.", "HSE06": 0.77, "DD-r²SCAN": 0.68, "HISS": 0.72}, {"member": "v_C–v_C", "note": "Its own record has further notes.", "DD-r²SCAN": 0.88, "HISS": 0.88, "r²SCAN": 0.64}, {"member": "v_C–H_i", "note": "Its own record has further notes.", "HSE06": 0.56, "HISS": 0.5, "r²SCAN": 0.22}, {"member": "Be_C–v_C", "note": "It's outside the gap in r²SCAN.", "HSE06": 0.05, "DD-r²SCAN": 0.12, "r²SCAN": -0.26}, {"member": "B_C–v_C", "HSE06": 0.86, "DD-r²SCAN": 0.8, "HISS": 0.83}, {"member": "N_C–v_C", "note": "Its own record has further notes.", "HSE06": 0.87, "DD-r²SCAN": 0.72, "HISS": 0.76, "r²SCAN": 0.46}, {"member": "O_C–v_C", "note": "Its own record has further notes.", "HSE06": 1.75, "DD-r²SCAN": 1.91, "HISS": 2.17, "r²SCAN": 1.29}, {"member": "Mg_C–v_C", "note": "Its own record has further notes.", "HSE06": 0.37, "DD-r²SCAN": 0.45, "HISS": 0.57, "r²SCAN": 0.06}, {"member": "Al_C–v_C", "HSE06": 0.67, "HISS": 0.87}, {"member": "Si_C–v_C", "note": "It's outside the gap in r²SCAN.", "HSE06": 0.08, "r²SCAN": -0.02}, {"member": "Ge_C–v_C", "DD-r²SCAN": 0.44}, {"member": "As_C–v_C", "note": "Its own record has further notes.", "HSE06": 0.57, "DD-r²SCAN": 0.7, "HISS": 0.81, "r²SCAN": 0.23}, {"member": "Sn_C–v_C", "HSE06": 0.65, "DD-r²SCAN": 0.71, "HISS": 0.69, "r²SCAN": 0.44}]}, {"quantity": "the mean of the two charges' relaxation energies, in eV", "methods_and_checks": ["DFT, in supercells of 120 to 224 sites, with the screened hybrid HSE06, r²SCAN with 1/ε∞ of exact exchange (DD-r²SCAN), the middle-range hybrid HISS and plain r²SCAN. Each has its own band edges and its own curves, along the line between the two charges' minima. A small v is a vacancy. These missed their lab check: 20 in HSE06, mostly in GaN, were too large by 0.17 eV on average (53% of their mean), as an offset and not a factor, though changes within a host were good to 28%."], "members": [{"member": "v_C", "note": "Its own record has further notes.", "HSE06": 0.11, "DD-r²SCAN": 0.11, "HISS": 0.12, "r²SCAN": 0.1}, {"member": "v_C–v_C", "note": "Its own record has further notes.", "HSE06": 0.11, "DD-r²SCAN": 0.1, "HISS": 0.11, "r²SCAN": 0.12}, {"member": "v_C–H_i", "note": "Its own record has further notes. In DD-r²SCAN v_C–H_i(+1) changes its electronic state on the way to the valence band, probably as its remaining electron hops to the carrier's atom.", "HISS": 0.19, "r²SCAN": 0.12}, {"member": "Be_C–v_C", "HSE06": 0.17, "DD-r²SCAN": 0.17, "HISS": 0.23}, {"member": "B_C–v_C", "HSE06": 0.11, "DD-r²SCAN": 0.11, "HISS": 0.11, "r²SCAN": 0.1}, {"member": "N_C–v_C", "note": "Its own record has further notes.", "HSE06": 0.12, "DD-r²SCAN": 0.12, "r²SCAN": 0.12}, {"member": "O_C–v_C", "note": "Its own record has further notes.", "HSE06": 0.11, "DD-r²SCAN": 0.11, "HISS": 0.12, "r²SCAN": 0.1}, {"member": "Mg_C–v_C", "note": "Its own record has further notes.", "HISS": 0.15, "r²SCAN": 0.09}, {"member": "Al_C–v_C", "DD-r²SCAN": 0.18, "HISS": 0.27, "r²SCAN": 0.04}, {"member": "Si_C–v_C", "note": "r²SCAN's rests on an extended curve.", "HSE06": 0.08, "DD-r²SCAN": 0.08, "r²SCAN": 0.03}, {"member": "Ge_C–v_C", "HSE06": 0.07, "DD-r²SCAN": 0.06, "HISS": 0.08, "r²SCAN": 0.03}, {"member": "As_C–v_C", "note": "Its own record has further notes. r²SCAN's rests on an extended curve.", "HSE06": 0.09, "DD-r²SCAN": 0.09, "HISS": 0.17, "r²SCAN": 0.05}, {"member": "Sn_C–v_C", "note": "r²SCAN's rests on an extended curve.", "HSE06": 0.05, "DD-r²SCAN": 0.05, "HISS": 0.05, "r²SCAN": 0.03}]}, {"quantity": "the classical barrier to capturing a hole, in eV, where the level is in the gap and the curves give one under 2.5"}]}